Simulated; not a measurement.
{"formula": "La3CuSi2", "space_group": "Pnma", "property": "Bader charges", "method": {"name": "r²SCAN, with Bader's analysis of the density", "program": "our DFT code", "known_error": "In our tests on over 100 crystals, our DFT code's and VASP's mean charges of an element differed by 0.01 e in the median, and by about 0.3 e at most, in perchlorates, where our DFT code's match a calculation with all the electrons."}, "notes": ["Sites are numbered by element in the order of the structure's list, and are given only where an element's atoms differ by 0.05 e or more.", "A Bader charge is not an oxidation state: in a salt it's usually smaller, and in an alloy it also counts how the atoms share the space.", "Our own script averages the atoms' charges, and gives any maximum of the density on a bond between two like atoms of a non-metal or metalloid to those atoms.", "Electrons between the atoms, as in an electride, count as an atom's unless the density has a maximum there.", "The remaining notes are on the crystal's structure and ground state.", "r²SCAN can give a metal moments that are too large, or that the real one lacks, and can choose the wrong order."], "caution": "The crystal's structure or ground state is in some doubt; see the notes after the results.", "structure": {"cell": {"a": 12.052, "b": 4.322, "c": 12.142}, "sites": [["La", "4c", 0.0581, 0.25, 0.1241], ["La", "4c", 0.2028, 0.25, 0.8063], ["La", "4c", 0.377, 0.25, 0.0625], ["Cu", "4c", 0.1301, 0.25, 0.3699], ["Si", "4c", 0.3039, 0.25, 0.4906], ["Si", "4c", 0.4662, 0.25, 0.8215]], "relaxed_in": "r²SCAN", "starting_structure": "a calculated one from the Alexandria database"}, "values": {"mean_charges_e": {"La": 1.27, "Cu": -0.62, "Si": -1.6}, "charges_of_unlike_sites_e": {"La1": 1.29, "La2": 1.21, "La3": 1.31, "Si1": -1.73, "Si2": -1.46}, "mean_basin_volumes_Å3": {"La": 25.9, "Cu": 18.7, "Si": 30.8}}, "ground_state": {"method": "r²SCAN", "program": "our DFT code", "energy_above_hull_meV_per_atom": 6, "magnetic_order": "ferromagnetic", "kind_of_order_is_decided_in_this_method": false}, "notes_on_the_results": {"notes": ["The remaining notes are on the crystal's structure and ground state.", "The magnetic order is undecided, since the lowest states are too close to rank with confidence."]}, "run_times": {"this_property": ["Our DFT code, r²SCAN single point with Bader charges (24 atoms, 144 k-points, spin-polarised): 2.7 min on 16 vCPUs (AMD EPYC)."]}}